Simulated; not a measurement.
{"formula": "Cu3TiTe3Se", "space_group": "R3m", "property": "relaxed structure and formation energy", "method": {"name": "r²SCAN+rVV10", "program": "dft", "known_error": "On compounds with a large volume per atom in our tests, it missed measured formation enthalpies by 0.06 eV per atom and volumes by 1.7% on average. Its competing phases and elements may have used one too. Put on one zero, their energies agreed within 0.13 meV per atom in nine of ten, but about one magnetic run in fifty ended in another state."}, "notes": ["A learned potential took the relaxation's first steps, and DFT finished it. No distortion of lower symmetry was looked for, except any that an order of spins or orbitals brings, so the crystal may be unstable against one.", "The values with spin–orbit coupling rest on a further run, with no atom moved. All the others leave it out.", "The hull is built from a list of measured and predicted phases of these elements, in the same method. Most of those were relaxed by a learned potential and then loosely by DFT, which in a few left the potential's cell as it was.", "In our tests the cohesive energies of 22 transition metals missed by 0.4 eV per atom on average, and a compound carries its elements' errors in proportion.", "The states at the Fermi level are averaged over about 0.1 eV.", "Our list of phases has no other structure of this formula, so none was compared."], "structure": {"cell": {"a": 8.229, "c": 9.925}, "sites": [["Cu", "9b", 0.1629, 0.8371, 0], ["Ti", "3a", 0, 0, 0.1747], ["Te", "9b", 0.1756, 0.8244, 0.2596], ["Se", "3a", 0, 0, 0.9308]], "relaxed_in": "r²SCAN+rVV10", "before_relaxation": {"source": "a guess, made by putting other elements into another crystal's structure, and relaxing or resizing it with learned potentials", "space_group": "R3m", "cell": {"a": 8.266, "c": 10.151}, "sites": [["Cu", "9b", 0.1628, 0.8372, 0], ["Ti", "3a", 0, 0, 0.1712], ["Te", "9b", 0.1737, 0.8263, 0.2552], ["Se", "3a", 0, 0, 0.9334]]}}, "values": {"formation_energy_eV_per_atom": -0.432, "energy_above_hull_meV_per_atom": 27, "cohesive_energy_eV_per_atom": 3.87, "band_gap_eV": 0.0, "states_at_fermi_level_per_eV_per_atom": 0.94, "unenhanced_sommerfeld_coefficient_mJ_per_K2_per_mol_of_atoms": 2.22, "density_g_per_cm3": 5.99, "volume_Å3_per_atom": 24.25, "magnetic_order": "none", "formation_energy_with_spin_orbit_eV_per_atom": -0.429, "band_gap_with_spin_orbit_eV": 0.0, "states_at_fermi_level_with_spin_orbit_per_eV_per_atom": 0.86, "dimensions_of_bonding": 3, "is_polar": true, "nearest_neighbours_Å": {"Cu–Se": 2.42, "Ti–Se": 2.42, "Cu–Te": 2.57}, "neighbours": {"Cu": "1 Se at 2.42 Å, 3 Te (2 at 2.57 and 1 at 2.58 Å) and 2 Ti at 2.90 Å [CuSeTe₃ tetrahedron, angles 105 to 115°]", "Ti": "1 Se at 2.42 Å, 3 Te at 2.64 Å and 6 Cu at 2.90 Å [TiSeTe₃ tetrahedron]", "Te": "3 Cu (2 at 2.57 and 1 at 2.58 Å) and 1 Ti at 2.64 Å", "Se": "3 Cu at 2.42 Å and 1 Ti at 2.42 Å"}, "lowest_mixture_of_other_formulas": [{"formula": "Cu2TiTe3", "space_group": "C2/m", "share_of_atoms": 0.375, "formation_energy_eV_per_atom": -0.485, "structure_is_from": "the Materials Project"}, {"formula": "Cu5Te4", "space_group": "Pmm2", "share_of_atoms": 0.352, "formation_energy_eV_per_atom": -0.076, "structure_is_from": "our own calculations"}, {"formula": "TiSe2", "space_group": "P-3m1", "share_of_atoms": 0.188, "formation_energy_eV_per_atom": -1.304, "structure_is_from": "the Materials Project"}, {"formula": "Cu7Te4", "space_group": "P-3m1", "share_of_atoms": 0.086, "formation_energy_eV_per_atom": -0.071, "structure_is_from": "OQMD"}], "energy_above_that_mixture_meV_per_atom": 27}, "notes_on_the_results": {"notes": ["Through its 3 Te and 1 Se, Cu shares edges with 2 Ti, and corners with 8 Cu (Cu–Se/Te–Cu 104 to 112°). Through its 3 Te and 1 Se, Ti shares edges with 6 Cu.", "The formation energy is relative to fcc Cu, ω-Ti (lower in r²SCAN+rVV10 than its usual form), trigonal Te and trigonal Se.", "The relaxed crystal is itself among the listed phases, one built by analogy with a form of Cu₃VTe₃Se.", "No lower state came from starting with parallel spins."]}, "run_times": {"relaxation_and_ground_state": ["The learned potential PET-MAD, first guess at the structure, which DFT may not use (8 atoms): 21 s on 4 vCPUs (Intel Xeon).", "r²SCAN+rVV10 single point, 5 runs (8 atoms): from 14 s (196 k-points, light settings) to 31 s (500 k-points) on 4 vCPUs (AMD EPYC), summing to 2.0 min.", "r²SCAN+rVV10 relaxation (8 atoms, 196 k-points, 6 steps): 14 s on 16 vCPUs (AMD EPYC).", "r²SCAN+rVV10 single point with band energies (8 atoms, 256 k-points, bands at 125 k-points): 15 s on 16 vCPUs (AMD EPYC).", "r²SCAN+rVV10 single point with density of states (8 atoms, 108 k-points, 864-point k-mesh for the density of states): 10 s on 16 vCPUs (AMD EPYC).", "r²SCAN+rVV10+SOC single point with density of states (8 atoms, 108 k-points, 864-point k-mesh for the density of states): 33 s on 16 vCPUs (AMD EPYC).", "Together these used 29 vCPU-minutes."]}}